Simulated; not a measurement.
{"formula": "CuMg2TeO6", "space_group": "P1", "property": "orbital make-up of the electronic states", "method": {"name": "r²SCAN+U (U = 3 eV on Cu), with Löwdin's projections of the states", "program": "our DFT code", "known_error": "In our tests on eleven compounds of Cr to Ni, VASP's U, which acts on other orbitals than our DFT code's, gave the d states 1 to 9 points more of the valence edge, in one made the lowest empty state another band's, and moved the d states' centre up by up to 0.4 eV and the anion's p down by up to 0.6 in the five where those were compared, while another choice of orbitals often changes a share by 10 to 60% of itself."}, "notes": ["Our DFT code projects the states on free atoms' orbitals, made orthogonal by Löwdin's method, and our own script averages over energy, so counts and shares are approximate.", "A shell's centre is the mean energy of the middle 80% of its filled states, over all its element's atoms, and its marks are the means around their 10% and 90% points. Its count includes its share of the bonds, so a formally empty shell has one too.", "What a shell has below the lowest energy that is counted, as in the 2s bands of N, O and F, is left out, so its count can be short.", "Energies are from the valence-band top, and states are counted down to −12 eV, or −17 for Te 5s. A shell may have gaps between its marks, so its centre is a mean and needn't be a level. Weight in a distant band can pull a mark far out, and the centre too.", "The U lowers the filled states of the shell that it acts on and raises the empty ones, so these figures depend on its size.", "The shares of the highest filled and the lowest empty state are means over any states that are degenerate with them. Those within 0.3 eV can differ, since a flatter band nearby can outweigh that state.", "The rest of the states lies in shells that aren't named, such as most elements' outer s, or in no orbital, as between the atoms. Most metals' empty p shells aren't projected on, so their neighbours' counts and shares take in part of that weight.", "These states are calculated without spin–orbit coupling, which would split Te 5p.", "The remaining notes are on the crystal's structure and ground state.", "In our tests on ten oxides and oxychlorides of divalent Cu, the gap in r²SCAN with a U missed measured ones by 0.4 eV on average, and was from 1.0 too narrow to 0.4 too wide.", "r²SCAN+U can choose the wrong magnetic order, or give one to a crystal that really has none."], "caution": "The crystal's structure or ground state is in some doubt; see the notes after the results.", "values": {"filled_shells": {"Cu 3d": {"electrons_per_atom": 9.2, "centre_eV": -3.14, "lower_mark_eV": -5.2, "upper_mark_eV": -1.0}, "Te 5s": {"electrons_per_atom": 0.7, "centre_eV": -9.48, "lower_mark_eV": -9.7, "upper_mark_eV": -7.9}, "Te 5p": {"electrons_per_atom": 1.2, "centre_eV": -5.46, "lower_mark_eV": -6.3, "upper_mark_eV": -3.1}, "O 2p": {"electrons_per_atom": 5.2, "centre_eV": -2.51, "lower_mark_eV": -5.7, "upper_mark_eV": -0.6}}, "shares_within_0.3_eV_of_the_valence_band_top_percent": {"O 2p": 76, "Cu 3d": 21, "the rest": 3}, "shares_within_0.3_eV_of_the_conduction_band_bottom_percent": {"Cu 3d": 67, "O 2p": 26, "Te 5s": 1, "Te 5p": 1, "the rest": 5}, "shares_of_the_highest_filled_state_percent": {"O 2p": 69, "Cu 3d": 28, "the rest": 3}, "shares_of_the_lowest_empty_state_percent": {"Cu 3d": 66, "O 2p": 26, "Te 5s": 2, "the rest": 5}}, "structure": {"cell": {"a": 5.024, "b": 5.205, "c": 5.353, "alpha": 63.52, "beta": 89.66, "gamma": 61.92}, "sites": [["Cu", "1a", 0, 0, 0], ["Mg", "1a", 0.2122, 0.5708, 0.6228], ["Mg", "1a", 0.739, 0.542, 0.1507], ["Te", "1a", 0.5165, 0.9723, 0.5336], ["O", "1a", 0.1422, 0.076, 0.3121], ["O", "1a", 0.2946, 0.0961, 0.7992], ["O", "1a", 0.4428, 0.4132, 0.3409], ["O", "1a", 0.5922, 0.5289, 0.7908], ["O", "1a", 0.7911, 0.8066, 0.3151], ["O", "1a", 0.8995, 0.7975, 0.8101]], "relaxed_in": "r²SCAN+U (U = 3 eV on Cu)", "starting_structure": "a calculated one from the Alexandria database"}, "ground_state": {"method": "r²SCAN+U", "program": "our DFT code", "energy_above_hull_meV_per_atom": 39, "magnetic_order": "antiferromagnetic"}, "notes_on_the_results": {"notes": ["The remaining notes are on the crystal's structure and ground state.", "The electrons with a U may settle in several states, and this is the lowest that a search found in this cell."]}, "run_times": {"this_property": ["Our DFT code, r²SCAN+U single point with density of states (20 atoms, 90 k-points, 1,001-point k-mesh for the density of states, spin-polarised): 4.6 min on 16 vCPUs (AMD EPYC)."]}}